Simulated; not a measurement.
{"formula": "YOF", "space_group": "R-3m", "property": "elastic stiffness", "method": {"name": "r²SCAN, from the stresses under strains of about 1% with the atoms relaxed, at 0 K", "program": "dft", "known_error": "In our tests of r²SCAN on semiconductors and insulators without moments, the bulk modulus was typically 6% from the measured one (167 crystals), and the shear modulus 4%, mostly too high (57)."}, "notes": ["The constants are the independent ones, in Voigt's notation, with x along a and y in the plane of a and b.", "The first three moduli are a polycrystal's, as Hill's means of Reuss's and Voigt's bounds, and they give the sound speeds and the Debye temperature. The hydrostatic bulk modulus is a single crystal's, in the limit of zero pressure. The minimum conductivity is Cahill's estimate of what vibrations alone would carry in the same solid fully disordered, at high temperature, and isn't the crystal's.", "An elastically stable crystal can still have unstable vibrations.", "The remaining notes are on the crystal's structure and ground state.", "The gap in r²SCAN is typically 20 to 30% too narrow, by our tests."], "values": {"bulk_modulus_GPa": 146, "shear_modulus_GPa": 69.5, "young_modulus_GPa": 180, "poisson_ratio": 0.29, "elastically_stable": true, "elastic_constants_GPa": {"C11": 243, "C12": 104, "C13": 103, "C33": 215, "C44": 83.8, "C14": 26.0}, "density_g_per_cm3": 5.23, "hydrostatic_bulk_modulus_GPa": 146, "bulk_modulus_bounds_GPa": [146, 147], "shear_modulus_bounds_GPa": [65.7, 73.4], "universal_anisotropy_index": 0.6, "bulk_over_shear_modulus": 2.11, "young_moduli_along_x_y_z_GPa": [164, 164, 154], "linear_compressibilities_along_x_y_z_per_TPa": [2.09, 2.09, 2.66], "longitudinal_sound_speed_km_per_s": 6.76, "transverse_sound_speed_km_per_s": 3.65, "mean_sound_speed_km_per_s": 4.07, "debye_temperature_K": 514, "minimum_lattice_thermal_conductivity_W_per_m_K": 1.4}, "measured": ["Measured: density 5.23 g/cm³ (rhombohedral, powder, X-ray density, X-ray diffraction)."], "structure": {"cell": {"a": 3.797, "c": 18.904}, "sites": [["Y", "6c", 0, 0, 0.2415], ["O", "6c", 0, 0, 0.1213], ["F", "6c", 0, 0, 0.3695]], "relaxed_in": "r²SCAN", "starting_structure": "a measured one from the Crystallography Open Database"}, "ground_state": {"method": "r²SCAN", "program": "dft", "energy_above_hull_meV_per_atom": 0, "magnetic_order": "none"}, "run_times": {"this_property": ["r²SCAN relaxation in a fixed cell for the elastic constants, 4 runs (6 atoms, 256 k-points, 6 steps): 26 to 44 s each on 4 vCPUs (AMD EPYC), summing to 2.1 min."]}}